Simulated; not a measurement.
{"formula": "MoSi2", "space_group": "I4/mmm", "property": "relaxed structure and ground state", "method": {"name": "RPBE", "program": "dft", "in_general": "The crystal is relaxed with density functional theory in a plane-wave PAW code, using RPBE, a GGA functional, with spin. DFT starts from a learned potential's guess (PET-MAD or PET-OMat) where that lies near the starting structure, and from the starting structure too where the guess goes far. A few collinear magnetic orders are tried wherever a moment survives, and the relaxation keeps the starting symmetry unless such an order lowers it. All this is at 0 K, for perfectly ordered crystals, without zero-point energy, spin–orbit coupling, a Hubbard U or long-range dispersion forces."}, "structure": {"cell": {"a": 3.231, "c": 7.904}, "sites": [["Mo", "2a", 0, 0, 0], ["Si", "4e", 0, 0, 0.3351]], "relaxed_in": "RPBE", "starting_structure": "a measured one from the Crystallography Open Database", "before_relaxation": {"space_group": "I4/mmm", "cell": {"a": 3.2, "c": 7.861}, "sites": [["Mo", "2a", 0, 0, 0], ["Si", "4e", 0, 0, 0.333]]}}, "values": {"volume_Å3_per_atom": 13.75, "density_g_per_cm3": 6.12, "formation_energy_eV_per_atom": -0.462, "band_gap_eV": 0.0, "magnetic_order": "none"}, "measured": ["Measured at an unlisted temperature: a = 3.200 Å and c = 7.861 Å (Zeitschrift für Physikalische Chemie (Leipzig) 128, 39, 1927; COD 1010282). Cells that old were often given in kX units, and so may be 0.2% too short. The relaxed volume is 2.5% larger. In the measured cell, the relaxed fractional coordinates put every atom within 0.02 Å of its measured place."], "notes_on_the_results": {"notes": ["Relaxed MoSi₂: space group I4/mmm, 3 atoms in the primitive cell, 13.75 Å³ per atom, 6.12 g/cm³", "Neighbours: Mo has 10 Si (8 at 2.63 and 2 at 2.65 Å) and 4 Mo at 3.23 Å. Si has 5 Si (1 at 2.61 and 4 at 2.65 Å) and 5 Mo (4 at 2.63 and 1 at 2.65 Å).", "Formation energy: −0.462 eV per atom, from bcc Mo (space group Im-3m) and Si (space group Fd-3m).", "Magnetism: no moments. No lower state came from starting with parallel spins.", "Band gap (RPBE): none, so it is a metal. Its electrons could fill whole bands, but these overlap the next by at least 0.92 eV. The density of states at the Fermi level, averaged over about 0.1 eV, is 0.08 per eV per atom."]}, "run_times": {"this_calculation": ["RPBE single point, 4 runs (3 atoms): from 1 s (200 k-points, spin-polarised) to 4 s (864 k-points, spin-polarised, light settings) on 4 vCPUs (AMD EPYC), summing to 8 s.", "RPBE relaxation, 2 runs (3 atoms): 5 s (972 k-points, 6 steps) and 12 s (5,400 k-points, 5 steps) on 4 vCPUs (AMD EPYC).", "RPBE single point with band energies (3 atoms, 1,125 k-points, bands at 399 k-points): 4 s on 4 vCPUs (AMD EPYC).", "Together these used 1.9 vCPU-minutes."]}}